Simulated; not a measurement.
{"formula": "Y2BiGaS6", "space_group": "P2_1/m", "property": "band gap under pressure", "method": {"name": "r²SCAN+rVV10, from cells of slightly less and more volume with the shape and atoms relaxed, at 0 K", "program": "dft", "known_error": "In our tests of r²SCAN on nine mostly stiff crystals without moments, the gap's dE/d ln V was on average 1.0 eV from the measured one and its dE/dP 7 meV per GPa, though a soft crystal's error per GPa can be many times that."}, "notes": ["Its molecules, chains or layers are only weakly bound to one another, so the modulus, and any slope per GPa, is rough.", "The slopes leave out spin–orbit coupling, which can change them.", "The remaining notes are on the crystal's structure and ground state.", "Without spin–orbit coupling, the gap in r²SCAN+rVV10 of a compound of Pb, Bi or Po can be far wider than the real one, as it is in PbTe and Bi₂Te₃.", "With spin–orbit coupling a gap in r²SCAN+rVV10 is usually too narrow, so it needn't be nearer the real one than the gap without."], "caution": "Some of these results are doubtful; see the notes after them.", "values": {"gap_slope_with_pressure_meV_per_GPa": 1.8, "gap_slope_with_log_volume_eV": -0.06, "least_direct_gap_slope_with_log_volume_eV": -0.8, "hydrostatic_bulk_modulus_GPa": 35.4}, "structure": {"cell": {"a": 11.39, "b": 3.888, "c": 12.734, "beta": 116.54}, "sites": [["Y", "2e", 0.0591, 0.25, 0.1474], ["Y", "2e", 0.2571, 0.25, 0.7239], ["Bi", "2e", 0.4112, 0.25, 0.1111], ["Ga", "2e", 0.8224, 0.25, 0.5966], ["S", "2e", 0.0317, 0.25, 0.7572], ["S", "2e", 0.2723, 0.25, 0.3716], ["S", "2e", 0.499, 0.25, 0.7306], ["S", "2e", 0.6411, 0.25, 0.1032], ["S", "2e", 0.842, 0.25, 0.9369], ["S", "2e", 0.8453, 0.25, 0.4321]], "relaxed_in": "r²SCAN+rVV10", "starting_structure": "a calculated one from the Open Quantum Materials Database"}, "ground_state": {"method": "r²SCAN+rVV10", "program": "dft", "energy_above_hull_meV_per_atom": 44, "band_gap_eV": 2.27, "band_gap_with_spin_orbit_eV": 1.87, "magnetic_order": "none"}, "notes_on_the_results": {"notes": ["With 2% less and more volume (steps of 0.02 in ln V), and the shape and atoms relaxed, the pressure changes by +0.75 and −0.67 GPa, which is a bulk modulus of 35.4 GPa. Each 1% of volume changes a by 0.45%, b by 0.19% and c by 0.37%, and the angles too.", "The r²SCAN+rVV10 gap changes by −1 meV when squeezed and by −4 meV when stretched, so dE/d ln V is −0.06 eV and dE/dP is 1.8 meV per GPa. The two sides differ, so that slope is rough.", "The least direct gap changes by +13 meV when squeezed and by −19 meV when stretched, so its dE/d ln V is −0.80 eV and its dE/dP is 22.6 meV per GPa.", "A slope of under 1 eV in the volume is within the method's error, so even its sign is unsure."]}, "run_times": {"this_property": ["r²SCAN+rVV10 relaxation in a fixed cell, 7 runs (20 atoms, 84 k-points): from 20 s (3 steps) to 48 s (6 steps) on 16 vCPUs (AMD EPYC), summing to 3.8 min.", "r²SCAN+rVV10 single point with band energies, 3 runs (20 atoms, 18 k-points, bands at 38 k-points): 12 to 14 s each on 16 vCPUs (AMD EPYC), summing to 40 s.", "Together these used 71 vCPU-minutes."]}}